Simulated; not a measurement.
{"formula": "InGa7O12", "space_group": "P-1", "property": "lattice thermal conductivity", "of": {"temperature_K": 600}, "method": {"name": "the phonons' Boltzmann equation with three-phonon, four-phonon and isotope scattering, and wave-like tunnelling between branches, on forces from r²SCAN", "program": "The DFT code, phono3py 4.13 and FourPhonon 1.3, with our own scripts for the force constants", "known_error": "In our test of r²SCAN near 300 K on 44 crystals that are bonded in three dimensions, it lay typically 13% above single crystals' measured values and 50% above polycrystals', and one in ten was off by a factor of 2."}, "notes": ["The conductivity is the ordered model's. Scattering by disorder is left out, so the disordered alloy's may be several times lower, above all where it mixes unlike masses.", "The conductivity is a mean over directions, for the perfect lattice as it is at 0 K, whether or not that survives to this temperature.", "The force constants were fitted to the forces in 142 randomly displaced supercells, with Born charges found by perturbation theory with r²SCAN.", "The strongest bonds set the cubic forces' share, which says little of a loosely held atom.", "The carriers' medians are weighted by the heat that each mode carries, and that of the free path needn't be the product of the other two. These medians follow whichever modes still carry the heat, so more scattering can raise them.", "Branches are counted from the lowest at each wavevector.", "The phonons' mesh has 125 wavevectors, and a listed mode's share of the heat is that of all its equivalent wavevectors together. The modes nearest Γ also stand for the longer waves that the mesh misses, so their shares, and those of the lowest frequencies, depend on the mesh.", "Tunnelling between branches is in the conductivity, and is left out of the shares of the heat and of the medians. Tunnelling isn't calculated again for any figure in grains, with one isotope or without four-phonon scattering.", "The grains' walls are taken to scatter every phonon.", "This cell is nearly made up of copies of a smaller one, whose branches it folds together, so tunnelling's share isn't settled. In our test, on structures that a learned potential relaxed and with its forces, practically pure MgO, Si and AlN in cells of 16 to 64 atoms got 11 to 25% less conductivity than in their own cells, and up to 22% of it counted as tunnelling, against under 1%.", "Wavevectors q are in the reciprocal axes of the conventional cell.", "The remaining notes are on the crystal's structure and ground state.", "The gap in r²SCAN is typically 20 to 30% too narrow, by our tests."], "structure": {"cell": {"a": 7.648, "b": 7.747, "c": 8.508, "alpha": 72.23, "beta": 75.52, "gamma": 67.08}, "sites": [["In", "2i", 0.0227, 0.2895, 0.2882], ["Ga", "2i", 0.0923, 0.0959, 0.7071], ["Ga", "2i", 0.1645, 0.6662, 0.0469], ["Ga", "2i", 0.2274, 0.4593, 0.4589], ["Ga", "2i", 0.2801, 0.0402, 0.0355], ["Ga", "2i", 0.3498, 0.8414, 0.4509], ["Ga", "2i", 0.4175, 0.4071, 0.7948], ["Ga", "2i", 0.4774, 0.2107, 0.2099], ["O", "2i", 0.0352, 0.3173, 0.536], ["O", "2i", 0.0561, 0.2724, 0.0384], ["O", "2i", 0.1259, 0.8711, 0.1334], ["O", "2i", 0.1369, 0.8988, 0.6093], ["O", "2i", 0.2163, 0.4606, 0.6877], ["O", "2i", 0.2259, 0.4456, 0.2201], ["O", "2i", 0.3023, 0.0197, 0.8104], ["O", "2i", 0.3021, 0.0537, 0.2687], ["O", "2i", 0.3708, 0.6182, 0.8786], ["O", "2i", 0.3724, 0.6361, 0.3702], ["O", "2i", 0.4452, 0.2248, 0.4411], ["O", "2i", 0.4649, 0.1912, 0.973]], "relaxed_in": "r²SCAN", "starting_structure": "an ordered model of a disordered alloy, made by putting other elements into a structure from the Materials Project or the Crystallography Open Database and relaxing it with the learned potential PET-OMat"}, "values": {"conductivity_W_per_m_K": 5.4, "conductivity_by_axis_W_per_m_K": {"a": 4.8, "b": 5.2, "c": 6.0}, "principal_conductivities_W_per_m_K": [4.2, 5.2, 6.8], "isotopically_pure_conductivity_W_per_m_K": 5.4, "conductivity_in_100_nm_grains_W_per_m_K": 3.8, "lattice_thermal_diffusivity_mm2_per_s": 1.5, "isochoric_heat_capacity_MJ_per_m3_K": 3.48, "heat_carriers": {"median_free_path_nm": 44, "median_speed_km_per_s": 3.4, "median_lifetime_ps": 9.4, "percent_of_heat_capacity_that_carries_half_the_heat": 0.35}, "frequency_below_which_heat_is_carried_cm-1": {"50%": 64, "90%": 189}, "percent_of_heat_by_frequency_cm-1": {"0 to 50": 34, "50 to 100": 43, "100 to 150": 9, "150 to 200": 4, "200 to 250": 4, "250 to 300": 2, "over 300": 4}, "percent_of_heat_by_branch": {"1": 21, "2": 34, "3": 20, "4": 2, "5": 2, "6": 1, "7 to 120": 20}, "modes_that_carry_the_most_heat": [{"branch": 2, "at": "q = (0, 0, 1/5)", "equivalent_wavevectors": 2, "frequency_cm-1": 36, "speed_km_per_s": 4.2, "lifetime_ps": 43, "percent_of_heat": 4.2}, {"branch": 2, "at": "q = (1/5, 0, 0)", "equivalent_wavevectors": 2, "frequency_cm-1": 42, "speed_km_per_s": 4.2, "lifetime_ps": 36, "percent_of_heat": 4.2}, {"branch": 2, "at": "q = (0, 1/5, 0)", "equivalent_wavevectors": 2, "frequency_cm-1": 40, "speed_km_per_s": 4.1, "lifetime_ps": 37, "percent_of_heat": 3.9}, {"branch": 3, "at": "q = (0, 0, 1/5)", "equivalent_wavevectors": 2, "frequency_cm-1": 54, "speed_km_per_s": 6.3, "lifetime_ps": 16, "percent_of_heat": 3.6}, {"branch": 3, "at": "q = (0, 1/5, 0)", "equivalent_wavevectors": 2, "frequency_cm-1": 62, "speed_km_per_s": 6.2, "lifetime_ps": 14, "percent_of_heat": 3.4}, {"branch": 1, "at": "q = (1/5, 1/5, 0)", "equivalent_wavevectors": 2, "frequency_cm-1": 38, "speed_km_per_s": 3.4, "lifetime_ps": 38, "percent_of_heat": 2.7}, {"branch": 2, "at": "q = (1/5, 1/5, 1/5)", "equivalent_wavevectors": 2, "frequency_cm-1": 47, "speed_km_per_s": 4.1, "lifetime_ps": 26, "percent_of_heat": 2.7}, {"branch": 3, "at": "q = (1/5, 0, 0)", "equivalent_wavevectors": 2, "frequency_cm-1": 64, "speed_km_per_s": 6.4, "lifetime_ps": 8.9, "percent_of_heat": 2.3}], "heat_capacity_weighted_anharmonic_linewidth_percent_of_frequency": 3.1, "cubic_forces_at_classical_thermal_displacements_percent_of_harmonic": 21, "four_phonon_percent_of_heat_carrying_phonons_scattering": 7, "tunnelling_percent_of_conductivity": null}, "ground_state": {"method": "r²SCAN", "program": "dft", "energy_above_hull_meV_per_atom": 7, "magnetic_order": "none"}, "notes_on_the_results": {"notes": ["The direction of the lowest principal value lies 39° from b.", "The conductivity would be 7% higher without four-phonon scattering, and unchanged in the relaxation-time approximation.", "Our own correction for the longest sound waves, which phono3py's mesh samples poorly, gives 18% of the conductivity.", "A separate calculation of its harmonic spectrum, by frozen waves, found no imaginary mode at its own wavevectors."]}, "run_times": {"this_property": ["Drawing of randomly displaced supercells: 8 s on 4 vCPUs (AMD EPYC).", "r²SCAN single point, 146 runs: from 9 s (120 atoms, 2 k-points) to 71 s (200 atoms, 6 k-points) on 16 vCPUs, summing to 56 min.", "r²SCAN DFPT permittivity and Born charges with their ground state (40 atoms, 48 k-points, 48-point k-mesh for the density and further k-points of its own for the field's response): 3.6 min on 16 vCPUs (AMD EPYC).", "phono3py and FourPhonon, phonon Boltzmann transport with three-phonon scattering and randomly sampled four-phonon processes, after a fit of force constants to given forces (40 atoms, 125 three-phonon q-points): 90 min on 16 vCPUs (AMD EPYC).", "Together these used 40 vCPU-hours."]}}